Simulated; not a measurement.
{"formula": "CaAu2F8", "space_group": "I422", "property": "electronic permittivity and Born charges", "method": {"name": "HSE06 perturbation theory, with the ions held, on the structure from r²SCAN", "program": "dft", "known_error": "In our tests of HSE06 on 19 crystals without moments, the electronic permittivity was typically 2% from the measured one, and at worst 35% too low."}, "notes": ["The indices and the reflectance, at normal incidence, hold well below the gap and above the vibrations, and the polarisability is by Clausius and Mossotti's relation. A single permittivity is a mean over directions, and the single index and the reflectance follow from the mean electronic permittivity. The principal indices are listed lowest first, and the birefringence is their spread.", "Tensors have x along a and y in the plane of a and b, and a Born tensor is that of the atom at its site's listed position, with a row for each direction of the field.", "The structure's stability wasn't tested in HSE06.", "The values leave out spin–orbit coupling.", "The remaining notes are on the crystal's structure and ground state.", "In our tests on compounds of Rh, Ir, Pd, Pt or Au with oxygen or a halogen, the gap in r²SCAN was typically 30 to 50% narrower than HSE06's, which may itself be too wide."], "caution": "The crystal's structure or ground state is in some doubt; see the notes after the results.", "structure": {"cell": {"a": 5.62, "c": 10.505}, "sites": [["Ca", "2a", 0, 0, 0], ["Au", "4d", 0, 0.5, 0.25], ["F", "16k", 0.1642, 0.3173, 0.8793]], "relaxed_in": "r²SCAN", "starting_structure": "a calculated one, made by putting other elements into a structure from the Materials Project or the Crystallography Open Database and relaxing it with the learned potential PET-OMat"}, "values": {"electronic_permittivity": 2.44, "refractive_index": 1.56, "principal_refractive_indices": [1.544, 1.544, 1.595], "birefringence": 0.052, "reflectance_below_the_gap": 0.048, "electronic_polarisability_Å3_per_formula_unit": 12.8, "electronic_permittivity_tensor": [[2.38, 0, 0], [0, 2.38, 0], [0, 0, 2.54]], "born_charges_e": [{"site": "Ca", "mean": 2.67, "tensor": [[2.49, 0, 0], [0, 2.49, 0], [0, 0, 3.02]]}, {"site": "Au", "mean": 2.37, "tensor": [[2.27, 0.75, 0], [0.75, 2.27, 0], [0, 0, 2.59]]}, {"site": "F", "mean": -0.93, "tensor": [[-0.71, 0.34, -0.27], [0.23, -1.05, 0.55], [-0.18, 0.58, -1.02]]}]}, "ground_state": {"method": "r²SCAN", "program": "dft", "energy_above_hull_meV_per_atom": 15, "magnetic_order": "none"}, "notes_on_the_results": {"notes": ["The remaining notes are on the crystal's structure and ground state.", "The crystal lies 15 meV per atom above another structure of this formula, one built by analogy with a form of CdAu₂F₈, in space group P4/mcc."]}, "run_times": {"this_property": ["HSE06 single point (11 atoms, 32 k-points): 11 s on 16 vCPUs (AMD EPYC).", "HSE06 DFPT permittivity and Born charges with their ground state (11 atoms, 32 k-points, further k-points of its own for the field's response): 37 s on 16 vCPUs (AMD EPYC).", "Together these used 13 vCPU-minutes."]}}